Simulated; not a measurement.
{"film": "amorphous In–Ga oxide (In:Ga = 1:1)", "defect": "one added H", "method": "Plane-wave PAW DFT in VASP 6.6.1, with the potentials In_d, Ga_d_GW, Zn, O and H, at 450 eV, in a periodic amorphous cell of about 72 metal atoms, made self-consistent at the one k-point (¼, ¼, ¼). Each run begins with a rough one in PBEsol, which in a charged cell gives a BRMIX warning, as it starts from neutral atoms. Every run is a single point at a structure that r²SCAN relaxed in our DFT code, in a cell that a learned potential had quenched. A defect's structure is a minimum from a search about one site. It needn't be the lowest there, nor its charge the stable one. The cell has one defect for about 100 O, and a uniform background cancels any charge. Its O are matched to the perfect film's by the least movement, which also names any vacant site, and a distance from the defect is from the nearest of that site and its H. r²SCAN and LAK are meta-GGAs, and HSE06 is a screened hybrid. A shift is a core electron's binding energy, as XPS sees it, less its element's mean in the perfect cell. An initial-state shift has no hole, and is that of the depth of r²SCAN's 1s level, for the metals too. A shift with the hole comes from the cost in total energy of taking an electron from one atom's O 1s, In 3d, Ga 2p or Zn 2p shell and out of the cell, while the valence electrons relax, without spin, and the atoms and the other core electrons are held. That cost less the 1s level's depth is set against its mean over eight O, or two atoms of that metal, drawn at random from the perfect cell, and the difference is added to the initial-state shift. A defect's cell is aligned with the perfect one on the levels of the half of the atoms that lie furthest from the defect. The atoms described are any hydroxyl's O, the nearest metal to any H on metal and, where electrons are trapped, the nearby metal or pair of metals whose spheres gain most s electrons in r²SCAN. Beside an H, those must also match the metals that hold the electrons in our DFT code. If that leaves no O or no metal, the most changed one is added, which is that within 4 Å whose 1s level the defect moves most, up or down. In, Ga and Zn count as bonded to O within 2.65, 2.35 and 2.5 Å, and to H within 2.45, 2.2 and 2.25, and H to O within 1.3.", "film's_making": "The film is modelled by 8 cubic, periodic and stoichiometric cells of 180 atoms, with no surface and no hydrogen of their own. A learned potential cooled each from a melt, at 10 K/ps from 1,900 to 700 K, at no pressure. r²SCAN relaxed the cells to zero pressure, though a cube keeps a shear stress of about 1 GPa, and aged them: it put a vacancy (neutral, and +2) or a proton at each O, or a hydride beside each metal atom, relaxed, undid that and relaxed again, and kept any form that was over 0.04 eV lower with no O–O or metal–metal bond. A wider search can still find lower ones. A sputtered or ALD film isn't made so, and its structure may differ.", "known_errors": "An initial-state shift can have the wrong sign beside a defect: in our first 450 or so defects, r²SCAN's hole added 0.4 to 1.0 eV at a hydroxyl, and took 0.3 to 1.0 eV from a metal with trapped electrons, 0.2 ± 0.1 from a hydride's metal and 0.1 ± 0.2 from an O beside a vacancy. Beside a charged defect that was alone, with no free carriers, the shifts would be roughly 0.2 eV higher for each positive charge and lower for each negative one, which can be 100% of them, and that isn't added. The few drawn atoms leave the zero of the shifts with a hole unsure by about 0.04 eV, or 8% of a shift of 0.5 eV. In five defects' cells, a cutoff of 600 eV or four k-points moved r²SCAN's shifts by at most 0.01 eV, or 2% of their mean size. Between gases, such shifts were within about 5% of those of PySCF with all electrons, though each metal had only two or three gases. No larger cell was tried, and no second code has repeated a film.", "lab_check": "Against hydroxyls' measured O 1s shifts in eight crystalline hydroxides and oxyhydroxides, r²SCAN's were 14% (0.16 eV) off on average, mostly too small, which passes our bar of 25%. LAK's and HSE06's were 12% off. In amorphous InGaZnO₄, ZnGa₂O₄ and ZnAl₂O₄, seven separations of O 1s from a metal's line, less the same in that metal's own oxide, were 92% (0.23 eV) off in r²SCAN, which misses that bar, though the sources themselves scatter by 0.1 to 0.3 eV. The shifts of metal–metal bonds in GaSe and InSe had the right sign and were 33% too small, but are too few for a test. No shift at a vacancy or a hydride was checked.", "series": "XPS shifts: added H atoms in amorphous In–Ga oxide (In:Ga = 1:1)", "cell": {"name": "cell 8, site 135", "atoms_with_no_defect": "In36 Ga36 O108", "side_Å": 13.16, "film's_density_g/cm³": 6.02}, "charge": "−1", "hydrogen_is": "H on metal", "atoms_within_4_Å_of_the_defect_or_described_below,_by_their_numbers_in_this_cell,_xyz_in_Å": "H 180: 0.00 0.00 0.00; Ga 63: 0.65 -0.92 1.37; In 32: 1.54 1.31 -0.70; In 8: -1.03 -0.80 -1.90; O 124: 2.31 -0.33 0.53; O 135: -0.98 -0.55 2.17; O 170: 0.50 0.62 -2.40; O 167: -2.13 0.98 -1.02; O 168: -1.70 -2.13 -0.25; O 150: 0.70 -2.25 -1.72; In 11: -2.70 -0.74 1.16; O 127: 0.93 -2.77 0.88; O 128: 0.21 3.12 -0.79; O 115: 1.99 2.30 1.15; Ga 64: -1.62 2.73 -0.94; Ga 37: -0.28 -3.31 -0.49; O 146: 1.28 -0.49 3.08; In 19: 2.62 -2.06 -0.67; In 15: 2.62 1.00 2.59", "about_this_form": ["This form came from a search for H on metal, which usually isn't the lowest at this charge: in r²SCAN a hydroxyl beside a metal–metal bond is often lower."], "atoms": [{"line": "O 1s of atom 135", "is": "the most changed O within 4 Å", "neighbours_(and_how_many_O_each_metal_has)": "Ga at 1.85 Å (4 O), Ga at 1.88 Å (5 O), In at 2.00 Å (5 O)", "from_the_defect_Å": 2.44, "in_the_perfect_film": "Ga at 1.83 Å (4 O), Ga at 1.92 Å (5 O), In at 2.05 Å (5 O)", "moved_from_there_Å": 0.23, "initial-state_shift_in_r²SCAN_eV": -0.64, "of_which_the_change_from_the_perfect_film_eV": -0.51, "shift_with_the_hole_eV": {"r²SCAN": -0.53, "LAK": -0.56, "HSE06": -0.56}}, {"line": "Ga 2p of atom 63", "is": "the nearest metal to an H on metal", "neighbours": "O at 1.85, 1.88, 1.94 and 1.95 Å; H at 1.77 Å; nearest metal Ga at 2.93 Å", "from_the_defect_Å": 1.77, "in_the_perfect_film": "O at 1.83, 1.84, 1.86 and 1.87 Å; nearest metal Ga at 2.88 Å", "moved_from_there_Å": 0.36, "initial-state_shift_in_r²SCAN_eV": -0.28, "of_which_the_change_from_the_perfect_film_eV": -0.2, "shift_with_the_hole_eV": {"r²SCAN": -0.45, "LAK": -0.47, "HSE06": -0.47}}], "other_atoms_within_4_Å": {"columns": "the atom (and its neighbours), its distance from the defect in Å, its initial-state shift in r²SCAN, and the change in that from the perfect film, in eV", "rows": ["In 32 (5 O and 1 H, was 5 O) 2.14 -0.04 -0.03", "In 8 (6 O and 1 H, was 6 O) 2.30 0.22 0.09", "O 124 (In3Ga, was In2Ga) 2.39 -0.24 -0.31", "O 170 (In2Ga) 2.53 -0.42 -0.19", "O 167 (InGa2) 2.56 0.34 -0.09", "O 168 (In2Ga2, was In2Ga) 2.73 -0.22 -0.02", "O 150 (In3Ga) 2.92 -0.10 0.15", "In 11 (5 O) 3.03 -0.50 -0.09", "O 127 (In2Ga2) 3.05 0.47 -0.11", "O 128 (In2Ga2) 3.23 0.70 -0.14", "O 115 (In3) 3.25 -0.48 -0.18", "Ga 64 (4 O) 3.31 -0.11 -0.04", "Ga 37 (5 O) 3.36 0.12 -0.02", "O 146 (InGa2) 3.38 -0.78 -0.36", "In 19 (6 O) 3.40 0.02 0.05", "In 15 (6 O, was 5 O) 3.82 0.14 -0.27"]}, "initial-state_shifts_in_r²SCAN_of_the_cell's_108_O": {"mean_change_from_the_perfect_film_of_the_10_within_4_Å_eV": -0.17, "greatest_eV": {"here": 0.89, "at_the_same_sites_in_the_perfect_film": 0.91}, "number_over_+0.8_eV": {"here": 1, "at_the_same_sites_in_the_perfect_film": 3}}, "rough_addition_to_the_shifts_beside_the_defect_if_it_were_alone,_with_no_background_or_free_carriers,_as_a_point_charge_in_the_film's_calculated_static_permittivity_eV": -0.2, "mean_seconds_for_one_hole_on_16_vCPUs,_with_the_last_two_starting_from_r²SCAN's_orbitals": {"the start in PBEsol": 420, "r²SCAN": 694, "LAK": 775, "HSE06": 3328}, "run_times": ["r²SCAN ground state, with core levels and field gradients, in VASP, 2 runs (180 to 181 atoms): 702 to 786 s each on 16 vCPUs (AMD EPYC).", "single points with a core hole in r²SCAN, then LAK, then HSE06, in VASP, 2 runs (181 atoms): 4,135 to 6,303 s each on 16 vCPUs (AMD EPYC, Intel Xeon).", "LAK ground state, with core levels and field gradients, in VASP (181 atoms): 687 s on 16 vCPUs (Intel Xeon).", "HSE06 ground state, with core levels and field gradients, in VASP (181 atoms): 3,674 s on 16 vCPUs (Intel Xeon)."]}